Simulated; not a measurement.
{"formula": "ScHfFeRu", "space_group": "P4mm", "property": "relaxed structure and formation energy", "method": {"name": "r²SCAN", "program": "dft", "known_error": "On magnetic metals in our tests, it missed measured formation enthalpies by 0.08 eV per atom and volumes by 2% on average. Its competing phases and elements may have used any of our builds. Put on one zero, their energies agreed within 0.13 meV per atom in nine of ten, but about one magnetic run in fifty ended in another state."}, "notes": ["A learned potential took the relaxation's first steps, and DFT finished it. No distortion of lower symmetry was looked for, except any that an order of spins or orbitals brings, so the crystal may be unstable against one.", "The values with spin–orbit coupling rest on a further run, with no atom moved and the spins started along c. All the others leave it out.", "The hull is built from a list of measured and predicted phases of these elements, in the same method. Most of those were relaxed by a learned potential and then loosely by DFT, which in a few left the potential's cell as it was.", "In our tests the cohesive energies of 22 transition metals missed by 0.4 eV per atom on average, and a compound carries its elements' errors in proportion.", "The states at the Fermi level are averaged over about 0.1 eV.", "Our list of phases has no other structure of this formula, so none was compared.", "r²SCAN puts the magnetic metals Cr, Fe and Co too low in energy beside many of their compounds, so one that has been made can seem unstable, most of all where that element is among its competing phases. In our tests, the formation energies of CoSb, Co₂P, Zr₂Co, HfCo₂, FeGe, FeSi and Cr₃Si lay about 0.1 to 0.2 eV per atom above measured ones, but those of Pt's alloys with Cr or Fe (CrPt₃, FePt, FePt₃ and Fe₃Pt) lay about as far below.", "r²SCAN can give a metal moments that are too large, or that the real one lacks, and can choose the wrong order."], "values": {"formation_energy_eV_per_atom": -0.374, "energy_above_hull_meV_per_atom": 132, "cohesive_energy_eV_per_atom": 5.71, "band_gap_eV": 0.0, "states_at_fermi_level_per_eV_per_atom": 0.79, "unenhanced_sommerfeld_coefficient_mJ_per_K2_per_mol_of_atoms": 1.85, "density_g_per_cm3": 9.61, "volume_Å3_per_atom": 16.43, "magnetic_order": "antiferromagnetic", "kind_of_order_is_decided_in_this_method": true, "net_moment_μB_per_formula_unit": 0.0, "formation_energy_with_spin_orbit_eV_per_atom": -0.379, "band_gap_with_spin_orbit_eV": 0.0, "states_at_fermi_level_with_spin_orbit_per_eV_per_atom": 0.79, "dimensions_of_bonding": 3, "is_polar": true, "nearest_neighbours_Å": {"Hf–Fe": 2.75, "Hf–Ru": 2.75, "Sc–Ru": 2.8}, "neighbours": {"Sc": "4 Ru at 2.80 Å, 4 Fe at 2.80 Å, 2 Hf at 3.19 Å and 4 Sc at 3.21 Å", "Hf": "4 Fe at 2.75 Å, 4 Ru at 2.75 Å, 2 Sc at 3.19 Å and 4 Hf at 3.21 Å", "Fe": "4 Hf at 2.75 Å, 4 Sc at 2.80 Å, 2 Ru at 3.10 and 3.28 Å and 4 Fe at 3.21 Å", "Ru": "4 Hf at 2.75 Å, 4 Sc at 2.80 Å, 2 Fe at 3.10 and 3.28 Å and 4 Ru at 3.21 Å"}, "lowest_mixture_of_other_formulas": [{"formula": "ScHf3Fe8", "space_group": "R3m", "share_of_atoms": 0.375, "formation_energy_eV_per_atom": -0.239, "structure_is_from": "Alexandria"}, {"formula": "ScHf5Ru6", "space_group": "Cmmm", "share_of_atoms": 0.375, "formation_energy_eV_per_atom": -0.853, "structure_is_from": "Alexandria"}, {"formula": "Sc11Ru4", "space_group": "Fm-3m", "share_of_atoms": 0.234, "formation_energy_eV_per_atom": -0.411, "structure_is_from": "the Materials Project"}, {"formula": "Sc", "share_of_atoms": 0.016}], "energy_above_that_mixture_meV_per_atom": 132}, "structure": {"cell": {"a": 3.21, "c": 6.379}, "sites": [["Sc", "1a", 0, 0, 0], ["Hf", "1a", 0, 0, 0.4999], ["Fe", "1b", 0.5, 0.5, 0.2575], ["Ru", "1b", 0.5, 0.5, 0.7436]], "relaxed_in": "r²SCAN", "before_relaxation": {"source": "a calculated one from the Alexandria database", "space_group": "P4mm", "cell": {"a": 3.184, "c": 6.354}, "sites": [["Sc", "1a", 0, 0, 0], ["Hf", "1a", 0, 0, 0.4879], ["Fe", "1b", 0.5, 0.5, 0.2526], ["Ru", "1b", 0.5, 0.5, 0.7396]]}}, "notes_on_the_results": {"notes": ["The formation energy is relative to hcp Sc (ferromagnetic in r²SCAN, unlike the real metal; the moments lower that metal by about 40 meV per Sc atom), hcp Hf, ferromagnetic bcc Fe and hcp Ru."]}, "run_times": {"relaxation_and_ground_state": ["The learned potential PET-OMat, first guess at the structure, which DFT may not use (4 atoms): 8 s on 4 vCPUs (AMD EPYC).", "r²SCAN single point, 14 runs: from 6 s (4 atoms, 486 k-points, light settings) to 48 s (8 atoms, 800 k-points, spin-polarised) on 4 vCPUs (AMD EPYC), summing to 5.1 min.", "r²SCAN single point, 3 runs (spin-polarised): from 22 s (16 atoms, 128 k-points, light settings) to 37 s (16 atoms, 324 k-points) on 16 vCPUs (AMD EPYC), summing to 88 s.", "r²SCAN relaxation, 2 runs (4 atoms, 6 steps): 9 s (512 k-points) and 21 s (576 k-points, spin-polarised) on 4 vCPUs (AMD EPYC).", "r²SCAN relaxation, 11 runs: from 17 s (4 atoms, 3,150 k-points, 5 steps) to 77 s (16 atoms, 324 k-points, spin-polarised, 5 steps) on 16 vCPUs, summing to 6.1 min.", "r²SCAN single point, 2 runs (8 atoms, spin-polarised, light settings): 26 s (216 k-points) and 30 s (256 k-points) on 4 vCPUs (AMD EPYC).", "r²SCAN single point (8 atoms, 256 k-points, spin-polarised, light settings): 1.9 min on 16 vCPUs (AMD EPYC).", "r²SCAN single point with band energies (16 atoms, 324 k-points, bands at 102 k-points, spin-polarised): 65 s on 16 vCPUs (AMD EPYC).", "r²SCAN single point with density of states (16 atoms, 98 k-points, 784-point k-mesh for the density of states, spin-polarised): 33 s on 16 vCPUs (AMD EPYC).", "r²SCAN+SOC single point with density of states (16 atoms, 98 k-points, 784-point k-mesh for the density of states): 1.9 min on 16 vCPUs (AMD EPYC).", "Together these used 3.9 vCPU-hours."]}}